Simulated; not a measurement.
{"formula": "CsAlW2O8", "space_group": "P-3m1", "property": "refractive index and optical absorption", "method": {"name": "r²SCAN by independent particles, moved to HSE06's gap, without excitons, local fields, phonons or spin–orbit coupling", "program": "dft", "known_error": "In our tests on 54 crystals with direct gaps over 1.2 eV, it missed the refractive index measured below the gap by 3% on average, while Abbe numbers were about a quarter too high, and absorption near the edge was often only half the measured."}, "notes": ["If p, d or f levels of W form a band edge, spin–orbit coupling mixes them, which can brighten a weak or forbidden transition, though not one that parity forbids.", "The onsets share the error of HSE06's gap. In our tests on 35 oxides of early transition metals to which it gave over 4 eV, HSE06's gap was always wider than the measured one, mostly an edge of absorption, by 1.0 eV on average.", "The remaining notes are on the crystal's structure and ground state.", "In a wide-gap oxide of Ti, V, Nb, Ta, Mo or W, the gap in r²SCAN is typically 0 to 15% below the measured edge of absorption, by our tests."], "structure": {"cell": {"a": 5.596, "c": 8.099}, "sites": [["Cs", "1a", 0, 0, 0], ["Al", "1b", 0, 0, 0.5], ["W", "2d", "1/3", "2/3", 0.2967], ["O", "2d", "1/3", "2/3", 0.0818], ["O", "6i", 0.158, 0.842, 0.3638]], "relaxed_in": "r²SCAN", "starting_structure": "a calculated one from the Open Quantum Materials Database"}, "values": {"refractive_index_at_long_wavelengths": 1.74, "electronic_permittivity": 3.02, "refractive_index_at_589_nm": 1.76, "refractive_index_at_589_nm_by_polarisation": {"across c": 1.75, "along c": 1.79}, "birefringence_at_long_wavelengths": 0.036, "birefringence_at_589_nm": 0.038, "abbe_number": 41, "onset_of_direct_absorption_at_1_per_μm_eV": 6.4, "onset_above_band_gap_eV": 0.1, "onset_of_direct_absorption_at_10_per_μm_eV": 6.53, "direct_absorption_at_589_nm_per_μm": 0, "efficiency_of_an_ideal_solar_cell_0.5_μm_thick_by_direct_absorption_percent": 0.0}, "ground_state": {"method": "r²SCAN", "program": "dft", "energy_above_hull_meV_per_atom": 23, "magnetic_order": "none"}, "notes_on_the_results": {"notes": ["Every transition is moved up by 1.10 eV, which makes the least direct gap 6.30 eV, as in HSE06. That is also its band gap.", "The transition across r²SCAN's least direct gap, at Γ, is forbidden or nearly so: its Kane energy 2|p|²/m is under 0.01 eV. The first transition at that point whose mean Kane energy is 1 eV or more lies 0.38 eV higher.", "The polarisations' onsets lie close together: their spread, from where one reaches 1 per μm to where all do, is 0.06 eV.", "Up to 13 eV, the mean ε₂, smoothed by 0.1 eV, has 5 peaks, of which the lowest in energy and the most prominent are 4.2 at 7.1 eV, 3.8 at 8.7 eV, 4.2 at 11.2 eV and 3.6 at 12.1 eV."]}, "run_times": {"this_property": ["HSE06 single point with band energies (12 atoms, 36 k-points, bands at 4 k-points): 42 s on 16 vCPUs (Intel Xeon).", "r²SCAN single point with independent-particle optics (12 atoms, 100 k-points, 98 bands, k·p interpolation between the k-points): 31 s on 4 vCPUs (Intel Xeon).", "r²SCAN single point with independent-particle optics (12 atoms, 100 k-points, 1 k-point for the optics, 37 empty bands): 10 s on 4 vCPUs (Intel Xeon).", "Together these used 14 vCPU-minutes."]}}